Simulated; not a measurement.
{"formula": "VBO3", "space_group": "R-3c", "property": "the paramagnet's gap, local moment and mass enhancement, from its frontier d bands alone", "method": {"name": "DMFT on the frontier bands, starting from the crystal as relaxed in r²SCAN+U (U = 1 eV on V)", "program": "w2dynamics 1.1.5; Quantum ESPRESSO 7.5; our DFT code; TRIQS 4.0.2", "settings": {"bands": "r2scan", "kelvin": 600}, "run_in": "r²SCAN+DMFT on the frontier bands at 600 K", "by_quantity": ["band gap: r²SCAN+DMFT on the frontier bands at 600 K, paramagnetic"], "in_general": "Dynamical mean-field theory, by quantum Monte Carlo without magnetic order, on only the r²SCAN d bands at the Fermi level, which must stand apart. U and J come from the constrained RPA, raised by 15% (PBEsol's by 30%) where only some d orbitals count. Only density–density terms are kept. Correlations between atoms, spin–orbit coupling and other bands, which may narrow a gap, are left out. Quantum ESPRESSO gives the bands, our DFT code U and J, w2dynamics the impurity's solution, and TRIQS the lattice sums. Our own scripts choose the bands, run the loop, fit the self-energy, and derive gaps, masses and γ.", "caveats": ["The gap is found from a self-energy that is continued from imaginary frequencies, so gaps that differ by under about 0.4 eV may differ only by noise.", "Whether and by how much the calculated U and J are raised was chosen here to suit measured gaps and heat capacities, perhaps including this crystal's."]}, "structure": {"cell": {"a": 4.628, "c": 14.55}, "sites": [["V", "6b", 0, 0, 0], ["B", "6a", 0, 0, 0.25], ["O", "18e", 0.2976, 0, 0.25]], "relaxed_in": "r²SCAN+U (U = 1 eV on V)", "starting_structure": "a measured one from the Crystallography Open Database"}, "values": {"paramagnet's_state_by_DMFT_on_the_frontier_bands_(insulator_semimetal_bad_metal_damped_metal_or_Fermi_liquid)": "insulator", "paramagnet's_gap_by_DMFT_on_the_frontier_bands_in_eV": 2.9, "gap_clear_of_the_other_bands_in_DMFT_on_the_frontier_bands": true, "mass_enhancement_by_DMFT_on_the_frontier_bands": null, "electronic_heat_capacity_coefficient_γ_by_DMFT_on_the_frontier_bands_per_formula_unit_in_mJ/(mol_K²)": null, "paramagnet's_lasting_local_moment_along_one_axis_by_DMFT_on_the_frontier_bands_in_μB": 2.0, "instantaneous_local_moment_along_one_axis_by_DMFT_on_the_frontier_bands_in_μB": 2.0}, "notes_on_the_results": {"notes": ["DMFT of the paramagnet at 600 K, by w2dynamics and TRIQS on V's t₂g bands alone, which in Quantum ESPRESSO's r²SCAN (with PBEsol's pseudopotentials) without spin are 1.28 eV wide and hold 2 electrons in three orbitals on each V. The constrained RPA, by our DFT code, gives 4.3 and 0.49 eV, which are raised by 15% to U = 4.9 and J = 0.56 eV, since it screens too much. That raise was chosen to suit known oxides, and near a Mott transition it decides whether there is a gap. Our DFT code gives the width as 1.22 eV, but the results rest on Quantum ESPRESSO's.", "The paramagnet is an insulator, with a gap of 2.9 eV, where the bands have none. That counts these bands alone. In r²SCAN the nearest others lie 3.6 eV below the Fermi level and 2.1 eV above it, which is outside the gap if it opens evenly about that level.", "The number of electrons on each V fluctuates by ±0.10. Electrons in each orbital, lowest level first (x lies along a, and z at right angles to a and b): t₂g 0.98 × 2; t₂g (dz²) 0.04. The bands have 0.80 and 0.41.", "Its moment is 2.00 μB at any instant, as a root mean square along one axis, and 1.99 μB of that lasts rather than being screened. The states peak at roughly −1.7 and +3.7 eV from the middle of the gap. The gap is found from a self-energy that is continued from imaginary frequencies, so gaps that differ by under about 0.4 eV may differ only by noise."], "on_the_method": {"caveats": ["The paramagnet is an insulator, with a gap of 2.9 eV, where the bands have none. That counts these bands alone."]}}, "run_times": {"this_calculation": ["Quantum ESPRESSO, r²SCAN ground state and orbital-projected bands (10 atoms): 79 s on 16 vCPUs (AMD EPYC)."]}}